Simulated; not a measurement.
{"formula": "AgNO3", "space_group": "R3m", "property": "Bader charges", "method": {"name": "r²SCAN, with Bader's analysis of the density", "program": "our DFT code", "known_error": "In our tests on over 100 crystals, our DFT code's and VASP's mean charges of an element differed by 0.01 e in the median, and by about 0.3 e at most, in perchlorates, where our DFT code's match a calculation with all the electrons."}, "notes": ["A Bader charge is not an oxidation state: in a salt it's usually smaller, and in an alloy it also counts how the atoms share the space.", "Our own script averages the atoms' charges, and gives any maximum of the density on a bond between two like atoms of a non-metal or metalloid to those atoms.", "The remaining notes are on the crystal's structure and ground state.", "A real form can lie above another if it is made at high pressure or temperature. DFT can also misrank two forms, as r²SCAN puts rutile above anatase, and hcp Co above bcc.", "r²SCAN puts Cu's and Ag's filled d levels too high, so such a compound's gap is typically 0.8 to 1.5 eV too narrow, and can close."], "structure": {"cell": {"a": 5.087, "c": 8.172}, "sites": [["Ag", "3a", 0, 0, 0], ["N", "3a", 0, 0, 0.4203], ["O", "9b", 0.1423, 0.8577, 0.4179]], "relaxed_in": "r²SCAN", "starting_structure": "a calculated one from the Materials Project"}, "values": {"mean_charges_e": {"Ag": 0.8, "N": 0.87, "O": -0.56}, "mean_basin_volumes_Å3": {"Ag": 18.5, "N": 5.6, "O": 12.3}}, "ground_state": {"method": "r²SCAN", "program": "our DFT code", "energy_above_hull_meV_per_atom": 24, "magnetic_order": "none"}, "notes_on_the_results": {"notes": ["The remaining notes are on the crystal's structure and ground state.", "The crystal lies 24 meV per atom above another structure of this formula, one from the Materials Project in space group Pbca."]}, "run_times": {"this_property": ["Our DFT code, r²SCAN single point with Bader charges (5 atoms, 9×9×9 k-mesh): 7 s on 4 vCPUs (AMD EPYC)."]}}